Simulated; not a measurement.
{"material": "a (001) superlattice of rock-salt MgO and ZnO, with 1 and 1 planes of cations in turn, stress-free", "wanted": "its permittivity, soft modes and gap, as a capacitor's dielectric", "series": ["a (001) superlattice of rock-salt MgO and another oxide, with 1 and 1 planes of cations in turn, stress-free: that oxide changes", "a (hkl) superlattice of rock-salt MgO and ZnO, with 1 and 1 planes of cations in turn, stress-free: the layers' plane changes", "a (001) superlattice of rock-salt MgO and ZnO, stress-free: the number of planes of each changes"], "method": "Plane-wave PAW DFT in VASP 6.6.1 (a patched build, r10), at 0 K and without spin, in a neutral periodic cell, Mg₂Zn₂O₄. It has a cutoff of 600 eV, mostly the GW potentials, a correction for Pulay stress, and 27 k-points, moved a quarter of a step off Γ. The learned potential PET-MAD searched for distortions from 34 shaken starts, and PBEsol relaxed its lowest minimum. Each functional relaxed the atoms and the lattice itself, and went on downhill wherever a vibration at Γ was unstable, alone or with a strain, whose stiffness was taken from the learned potential. So only distortions with this cell's period were tried. Force constants are by central differences: along all 21 directions in PBEsol, and along the soft and polar ones (6 in r²SCAN+rVV10 and 6 in the LDA) in the others, with PBEsol's between the rest. Optical permittivities and Born charges are by perturbation theory, which VASP doesn't have for meta-GGAs. So each permittivity that is labelled r²SCAN+rVV10 has that functional's structure and forces, but PBEsol's optical part and Born charges on that structure. For fields of 1 MV/cm, the atoms are relaxed at fixed strain under the field's forces on their zero-field Born charges, with the symmetry that the field leaves. Gaps are on a finer mesh through Γ. A hybrid's is for the r²SCAN+rVV10 structure, as PBEsol's gap there plus the hybrid's change from it on a coarse mesh. The dielectric-dependent hybrid is PBE0 with its share of exact exchange set to 1 over PBEsol's mean optical permittivity there. In r²SCAN+rVV10 the force on an atom of Zn has a numerical ripple as it crosses the real-space grid. That was measured by sliding the whole crystal rigidly, at one k-point, and taken off the force constants, though some of it remains in the structure and in the values in a field. ", "definitions": "Permittivities are relative and at fixed strain, for one domain with classical ions at 0 K, and have no part from moving walls, hopping defects or carriers. a, b and c are the conventional axes of the ideal rock-salt structure, as this cell deforms them. Where it shears them, values along a, b and c are along the three perpendicular directions that lie nearest to them. A mean is a third of the trace. A numerical range is for every force constant being 0.1 eV/Å² stiffer or softer, and a permittivity is given as over a value where a direction that carries a dipole is too flat to resolve. The permittivity between two fields is the change in electric displacement over the change in field, each applied to the relaxed cell. An axis's soft mode is the lowest transverse vibration that gives at least a tenth of the ions' permittivity along it, or else the one that gives most. Where several give about a tenth, a slight change in the forces can change which that is. A negative frequency is an imaginary one. A polar distortion is one that allows a polarisation which the ions on their ideal sites wouldn't, and may be only a dopant's off-centring. Shifts are from the nearest ideal sites, less the anions' mean shift. Their polarisation has no part from the electrons, and includes that of the atoms that move around a dopant or vacancy, which isn't ferroelectricity. Space groups hold within 0.012 Å, and coordinations are Hoppe's effective ones. A cell's framework is the bonds of the cations on Mg's sites, up to 1.3 times each one's mean length. The cell counts as its phase while it keeps most of the ideal framework's bonds, gains few others, and keeps roughly its shape, so it may be tilted, distorted, or rebuilt around a dopant.", "known_errors": ["Against measurements, where the first method is judged by marks that were set beforehand. In these checks alone, a cell with any polar distortion counts as having a 1/ε of 0, since none of the measured crystals is ferroelectric.", "1/ε of rock-salt oxides at room temperature, in r²SCAN+rVV10, PBEsol and the LDA: 4 values are off by a mean 20%, 32% and 29%, or with signs −18%, −32% and −27% (mark 20%). That passes.", "1/ε between undoped oxides or their axes, in r²SCAN+rVV10, PBEsol and the LDA: 20 changes are off by 23%, 24% and 26% of their mean size (mark 50%); the sign is right in 20, 20 and 20 of 20 (mark 80%). That passes. Scored again afterwards, with each polar cell's own permittivity: 20 changes are off by 24%, 26% and 26% of their mean size; the sign is right in 20, 19 and 20 of 20.", "The permittivity in a field has no check against measurements for such oxides.", "Undoped oxides' soft modes at room temperature, in r²SCAN+rVV10, PBEsol and the LDA: 11 values are off by a mean 17%, 27% and 15%, or with signs −14%, −27% and −9% (mark 15%). That misses.", "Undoped oxides' lattice constants at room temperature, in r²SCAN+rVV10, PBEsol and the LDA: 12 values are off by a mean 0.2%, 0.3% and 1.2%, or with signs −0.2%, −0.3% and −1.2% (mark 0.5%). That passes.", "Undoped oxides' optical permittivity, which for the first method is PBEsol's on its structure, in r²SCAN+rVV10, PBEsol and the LDA: 7 values are off by a mean 15%, 16% and 15%, or with signs 15%, 16% and 15% (mark 10%). That misses.", "Undoped oxides' gaps, mostly optical ones, in HSE06, the dielectric-dependent hybrid, r²SCAN+rVV10, PBEsol and the LDA: 18 values are off by a mean 8%, 6%, 29%, 42% and 40%, or with signs −2.6%, 3.0%, −29%, −42% and −40% (mark 10%); 11 changes are off by 38%, 20%, 38%, 48% and 43% of their mean size (mark 50%); the sign is right in 10, 11, 10, 9 and 10 of 11 (mark 80%). That passes.", "No superlattice has a check against measurements.", "Measured films of about Mg₁₃Be₃O₁₆ have a permittivity of 18 (Lee and others), nearly twice MgO's, which this method misses: r²SCAN+rVV10 gives about 9.6, against MgO's 9.5.", "A finer k-mesh moved a soft mode's force constant by up to 0.1 eV/Å² in rutile, anatase and SrTiO₃, which is about 3% of a permittivity of 100, and 30% of one of 1,000. Equivalent axes can differ by as much. Four cases were repeated whole on finer meshes, which moved their gaps by under 1%.", "In the first 63 repeats in Quantum ESPRESSO, with other potentials, PBEsol's 1/ε differed by a median 3%. Soft crystals differed more: KTaO₃'s permittivity was about 330 here and 2,500 there, and BaO's 109 and 75.", "The learned potential slightly favours polar forms. Of the first 135 cells that were searched again from another seed, two ended lower, by 1 and 4 meV per formula unit. "], "static_permittivity_normal_to_the_layers": {"r²SCAN+rVV10": 14.5, "PBEsol": 15.9, "LDA": 14.8}, "static_permittivity_along_a_b_c": {"r²SCAN+rVV10": [14.7, 14.7, 14.5], "PBEsol": [16.6, 16.6, 15.9], "LDA": [15.4, 15.4, 14.8]}, "mean_static_permittivity": {"r²SCAN+rVV10": 14.7, "PBEsol": 16.4, "LDA": 15.2}, "optical_permittivity_along_a_b_c": {"PBEsol on the r²SCAN+rVV10 structure": [4.24, 4.24, 4.25], "PBEsol": [4.27, 4.27, 4.28], "LDA": [4.14, 4.14, 4.15]}, "normal to the layers": {"static_permittivity's_numerical_range": {"r²SCAN+rVV10": [14.4, 14.6], "PBEsol": [15.8, 16.1], "LDA": [14.6, 14.9]}, "permittivity_between_fields_of_±1_MV_per_cm": {"r²SCAN+rVV10": 14.4, "PBEsol": 15.9, "LDA": 14.8}, "polarisation_gained_in_each_field_uC_per_cm2": {"r²SCAN+rVV10": [1.19, 1.19], "PBEsol": [1.32, 1.32], "LDA": [1.22, 1.22]}, "energy_stored_in_each_field_J_per_cm3": {"r²SCAN+rVV10": [0.59, 0.59], "PBEsol": [0.66, 0.66], "LDA": [0.61, 0.61]}}, "soft_mode_along_a_b_c_per_cm": {"r²SCAN+rVV10": [197, 197, 267], "PBEsol": [183, 183, 247], "LDA": [189, 189, 259]}, "its_share_of_the_ions'_permittivity": {"r²SCAN+rVV10": [0.16, 0.16, 0.51], "PBEsol": [0.21, 0.21, 0.55], "LDA": [0.19, 0.19, 0.52]}, "the_cell's_lowest_and_highest_optical_vibration_per_cm": {"PBEsol": [144, 497]}, "gap_eV": {"r²SCAN+rVV10": 2.34, "PBEsol": 1.56, "LDA": 1.8, "HSE06": 3.55, "dielectric-dependent hybrid": 4.14}, "dielectric-dependent_hybrid's_share_of_exact_exchange": 0.236, "space_group": {"r²SCAN+rVV10": "P4/mmm", "PBEsol": "P4/mmm", "LDA": "P4/mmm"}, "a_b_c_A": {"r²SCAN+rVV10": [4.229, 4.229, 4.222], "PBEsol": [4.244, 4.244, 4.235], "LDA": [4.194, 4.194, 4.186]}, "angles_deg": {"r²SCAN+rVV10": [90.0, 90.0, 90.0], "PBEsol": [90.0, 90.0, 90.0], "LDA": [90.0, 90.0, 90.0]}, "volume_per_formula_unit_A3": {"r²SCAN+rVV10": 18.88, "PBEsol": 19.07, "LDA": 18.41}, "mean_polar_shift_of_Mg_along_a_b_c_A": {"r²SCAN+rVV10": [0.0, 0.0, 0.0], "PBEsol": [0.0, 0.0, 0.0], "LDA": [0.0, 0.0, 0.0]}, "what_explains_them_in_r²SCAN+rVV10": {"by_element": {"Mg": {"mean_bond_A": 2.113, "shortest_bond_A": 2.111, "coordination": 6.0, "largest_shift_A": 0.0, "mean_PBEsol_born_charge_along_a_b_c_e": [2.0, 2.0, 2.03]}, "Zn": {"mean_bond_A": 2.113, "shortest_bond_A": 2.111, "coordination": 6.0, "largest_shift_A": 0.0, "mean_PBEsol_born_charge_along_a_b_c_e": [2.36, 2.36, 2.35]}, "O": {"largest_shift_A": 0.0, "mean_PBEsol_born_charge_along_a_b_c_e": [-2.18, -2.18, -2.19]}}, "framework's_bonds": {"ideal": 24, "lost": 0, "new": 0}, "valence_edge": {"over_the_mean_potential_at_the_oxygen_cores_eV": 122.8, "elements'_shares": {"O": 0.68, "Zn": 0.32}}, "conduction_edge": {"over_the_mean_potential_at_the_oxygen_cores_eV": 125.14, "elements'_shares": {"Zn": 0.6, "O": 0.35, "Mg": 0.05}}}, "changes": {"from": "rock-salt MgO, stress-free", "1000 over the mean static permittivity": {"r²SCAN+rVV10": -37.5, "PBEsol": -38.1, "LDA": -40.5, "methods_agree_on_the_sign": "yes"}, "the gap, in eV": {"r²SCAN+rVV10": -3.41, "PBEsol": -3.09, "LDA": -3.24, "HSE06": -3.11, "dielectric-dependent hybrid": -3.97, "methods_agree_on_the_sign": "yes"}}, "r²SCAN+rVV10_structure": {"cell_A": [[4.229, 0.0, 0.0], [0.0, 4.229, 0.0], [0.0, 0.0, 4.222]], "fractional_positions": {"Mg": "0.0000 0.0000 0.0000; 0.5000 0.5000 0.0000", "Zn": "0.0000 0.5000 0.5000; 0.5000 0.0000 0.5000", "O": "0.5000 0.5000 0.5000; 0.5000 0.0000 0.0000; 0.0000 0.5000 0.0000; 0.0000 0.0000 0.5000"}}, "run_times": ["a search with the learned potential PET-MAD, 3 runs (8 to 16 atoms): 21 to 43 s each on 16 vCPUs (AMD EPYC, Intel Xeon).", "PBEsol relaxation in VASP, 6 runs (8 to 16 atoms): 9 to 29 s each on 16 vCPUs (AMD EPYC, Intel Xeon).", "PBEsol forces on displaced atoms in VASP, 2 runs (8 to 16 atoms): 85 to 86 s each on 16 vCPUs (AMD EPYC, Intel Xeon).", "r²SCAN+rVV10 relaxation in VASP, 3 runs (8 to 16 atoms): 81 to 439 s each on 16 vCPUs (AMD EPYC, Intel Xeon).", "PBEsol permittivity and Born charges by perturbation theory in VASP, 3 runs (8 to 16 atoms): 50 to 111 s each on 16 vCPUs (AMD EPYC, Intel Xeon).", "r²SCAN+rVV10 forces on displaced atoms in VASP, 2 runs (8 to 16 atoms): 270 to 383 s each on 16 vCPUs (AMD EPYC).", "r²SCAN+rVV10 forces on a crystal that slides across the grid in VASP (8 atoms): 67 s on 16 vCPUs (AMD EPYC).", "r²SCAN+rVV10 relaxation under constant forces in VASP (8 atoms): 131 s on 16 vCPUs (AMD EPYC).", "r²SCAN+rVV10 levels on a fine mesh in VASP (8 atoms): 114 s on 16 vCPUs (Intel Xeon).", "PBEsol relaxation under constant forces in VASP (8 atoms): 26 s on 16 vCPUs (Intel Xeon).", "PBEsol levels on a fine mesh in VASP, 4 runs (8 to 16 atoms): 38 to 85 s each on 16 vCPUs (AMD EPYC, Intel Xeon).", "LDA relaxation in VASP, 3 runs (8 to 16 atoms): 22 to 55 s each on 16 vCPUs (AMD EPYC, Intel Xeon).", "LDA forces on displaced atoms in VASP, 2 runs (8 to 16 atoms): 42 to 57 s each on 16 vCPUs (AMD EPYC).", "LDA permittivity and Born charges by perturbation theory in VASP (8 atoms): 73 s on 16 vCPUs (AMD EPYC).", "LDA relaxation under constant forces in VASP (8 atoms): 25 s on 16 vCPUs (AMD EPYC).", "LDA levels on a fine mesh in VASP (8 atoms): 69 s on 16 vCPUs (AMD EPYC).", "HSE06 single point in VASP, 3 runs (8 to 16 atoms): 93 to 140 s each on 32 vCPUs (AMD EPYC, Intel Xeon).", "dielectric-dependent hybrid single point in VASP (8 atoms): 70 s on 32 vCPUs (AMD EPYC)."]}